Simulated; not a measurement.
{"formula": "Ca5PtAg4", "space_group": "P4/mmm", "property": "Bader charges", "method": {"name": "r²SCAN, with Bader's analysis of the density", "program": "our DFT code", "known_error": "In our tests on over 100 crystals, our DFT code's and VASP's mean charges of an element differed by 0.01 e in the median, and by about 0.3 e at most, in perchlorates, where our DFT code's match a calculation with all the electrons."}, "notes": ["Sites are numbered by element in the order of the structure's list, and are given only where an element's atoms differ by 0.05 e or more.", "A Bader charge is not an oxidation state: in a salt it's usually smaller, and in an alloy it also counts how the atoms share the space.", "Our own script averages the atoms' charges, and gives any maximum of the density on a bond between two like atoms of a non-metal or metalloid to those atoms.", "Electrons between the atoms, as in an electride, count as an atom's unless the density has a maximum there.", "The values leave out spin–orbit coupling."], "values": {"mean_charges_e": {"Ca": 1.34, "Pt": -1.66, "Ag": -1.26}, "charges_of_unlike_sites_e": {"Ag1": -1.33, "Ag2": -1.19}, "mean_basin_volumes_Å3": {"Ca": 14.5, "Pt": 32.8, "Ag": 33.7}}, "structure": {"cell": {"a": 3.625, "c": 18.282}, "sites": [["Ca", "1a", 0, 0, 0], ["Ca", "2g", 0, 0, 0.2045], ["Ca", "2g", 0, 0, 0.411], ["Pt", "1d", 0.5, 0.5, 0.5], ["Ag", "2h", 0.5, 0.5, 0.1021], ["Ag", "2h", 0.5, 0.5, 0.3071]], "relaxed_in": "r²SCAN", "starting_structure": "a calculated one from the Alexandria database"}, "ground_state": {"method": "r²SCAN", "program": "our DFT code", "energy_above_hull_meV_per_atom": 36, "magnetic_order": "none"}, "run_times": {"this_property": ["Our DFT code, r²SCAN single point with Bader charges (10 atoms, 392 k-points): 38 s on 4 vCPUs (AMD EPYC)."]}}